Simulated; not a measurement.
{"formula": "Rb2BaNp2S7", "space_group": "I4/mmm", "property": "Mössbauer parameters", "of": {"nucleus": "237Np"}, "method": {"name": "r²SCAN+rVV10", "program": "dft", "known_error": "In our tests its isomer shifts missed 6 measured ones by 6 mm/s on average, of a range of 92."}, "notes": ["The parameters are for atoms at rest. They are calculated with harder PAW data than usual. Velocities are for the γ ray of 59.54 keV. The coupling is eQVzz, for the ground level's tabulated quadrupole moment Q of +3886 mb (Stone, IAEA, INDC(NDS)-0833, 2021).", "The isomer shift is against NpAl₂, from the density at the nucleus by a straight line that is fitted to the measured shifts of 6 sites. So few sites, of which only one is in a metal, make the known error itself unsure. The one of Np(VI) was missed by 16 mm/s when it was left out of the fit. We haven't compared this nucleus's calculated couplings with measured ones.", "Spin–orbit coupling is left out, which can move the gradients at and beside Np. In our tests it moved some heavy elements' by next to nothing, and Bi's in Bi₂Se₃ by over half.", "The gradients are those of the magnetic state, whose order, uneven filling of the orbitals or slight distortion can give a site a gradient or an asymmetry that the structure's symmetry forbids.", "The remaining notes are on the crystal's structure and ground state.", "A partly filled 5f shell has several states in r²SCAN, and a calculation can end in one that is up to 0.1 eV per atom above the lowest, with another gap and another ranking of the magnetic orders.", "The ground state's moments on neptunium are the spins alone, without the orbital moments that spin–orbit coupling brings. The real moments on neptunium, and their order, may be quite different, or they may vanish.", "r²SCAN puts the filled 5f levels of neptunium too high and the empty ones too low, so the real gap may be much wider than r²SCAN's.", "With spin–orbit coupling a gap in r²SCAN+rVV10 is usually too narrow, so it needn't be nearer the real one than the gap without.", "r²SCAN+rVV10 can choose the wrong magnetic order, or give one to a crystal that really has none."], "caution": "The crystal's structure or ground state is in some doubt; see the notes after the results.", "values": {"sites": {"Np": {"isomer_shift_mm_per_s": -22, "quadrupole_coupling_mm_per_s": null}}}, "structure": {"cell": {"a": 5.208, "c": 26.242}, "sites": [["Rb", "4e", 0, 0, 0.1822], ["Ba", "2a", 0, 0, 0], ["Np", "4e", 0, 0, 0.402], ["S", "2b", 0, 0, 0.5], ["S", "4e", 0, 0, 0.3092], ["S", "8g", 0, 0.5, 0.0884]], "relaxed_in": "r²SCAN+rVV10", "starting_structure": "a calculated one from the Alexandria database"}, "ground_state": {"method": "r²SCAN+rVV10", "program": "dft", "energy_above_hull_meV_per_atom": 96, "magnetic_order": "antiferromagnetic", "kind_of_order_is_decided_in_this_method": false}, "notes_on_the_results": {"notes": ["At Np the calculation gives a quadrupole coupling eQVzz of +27.13 mm/s, from Vzz = +13.9 at 16° to its shortest bond (to S) and η = 0.01, with Vzz in 10²¹ V/m².", "No quadrupole coupling is given as a value, since the f shell may be partly filled, and this calculation can't be relied on for which of its orbitals are filled.", "No hyperfine field is given, since at Np it usually comes mostly from the 5f electrons' orbital moment, which needs spin–orbit coupling.", "The remaining notes are on the crystal's structure and ground state.", "The magnetic order is undecided, since the states that were compared may fill their orbitals differently.", "A distortion to a lower symmetry strains the crystal by up to 0.5% and shifts atoms by up to 0.02 Å, which is averaged out in the structure that is given."]}, "run_times": {"this_property": ["r²SCAN+rVV10 single point with electric field gradients (24 atoms, 60 k-points, spin-polarised, 800 eV cutoff): 24 min on 16 vCPUs (Intel Xeon)."]}}